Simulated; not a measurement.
{"formula": "MgSi", "space_group": "Cmcm", "property": "electric field gradients and quadrupole couplings", "method": {"name": "r²SCAN", "program": "dft", "known_error": "In our tests on 74 crystals, 83 quadrupole couplings of various elements lay typically 10% from the measured ones, and within 25% four times in five, though small ones can be far off."}, "notes": ["The gradients are for atoms at rest. Vzz is the tensor's principal value of largest size. A coupling is the size of eQVzz/h, for the isotope's tabulated quadrupole moment Q (Stone, IAEA, INDC(NDS)-0833, 2021)."], "caution": "Some of these results are doubtful; see the notes after them.", "values": {"sites": {"Mg": {"Vzz_1e21_V_per_m2": -0.09, "asymmetry": 0.15, "Vzz_axis": "along c", "isotope": "25Mg", "quadrupole_coupling_size_MHz": 0.452, "highest_NQR_line_MHz": 0.135}, "Si": {"Vzz_1e21_V_per_m2": 0.76, "asymmetry": 0.85}}}, "structure": {"cell": {"a": 4.087, "b": 9.963, "c": 3.648}, "sites": [["Mg", "4c", 0, 0.1469, 0.25], ["Si", "4c", 0, 0.4226, 0.25]], "relaxed_in": "r²SCAN", "starting_structure": "a calculated one from the Open Quantum Materials Database"}, "ground_state": {"method": "r²SCAN", "program": "dft", "energy_above_hull_meV_per_atom": 144, "magnetic_order": "none"}, "notes_on_the_results": {"notes": ["At Mg, a coarser mesh of k-points changes the gradient by 9%.", "At Si, a coarser mesh of k-points may change the gradient by up to a quarter, or by 0.04 × 10²¹ V/m² where it is small.", "Where the asymmetry is near 1, Vzz's sign and axis say little.", "The remaining notes are on the crystal's structure and ground state.", "Another structure of this formula, one built by analogy with a form of SrSi, in space group Pnma, lies 28 meV per atom below the crystal."]}, "run_times": {"this_property": ["r²SCAN single point with electric field gradients, 2 runs (4 atoms): 7 s (5,400 k-points) and 14 s (13,440 k-points) on 16 vCPUs (AMD EPYC)."]}}